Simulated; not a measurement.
{"formula": "NaOsH2Cl8", "space_group": "C2/m", "property": "orbital make-up of the electronic states", "method": {"name": "r²SCAN+rVV10, with Löwdin's projections of the states", "program": "our DFT code", "known_error": "In our tests on 61 crystals, our DFT code and VASP agreed within 0.05 eV on a centre and 1 point on a share nine times in ten, but another choice of orbitals often changes a share by 10 to 60% of itself, and typically moves a centre by 0.1 eV, or by 0.3 for an early metal's d and 0.7 for a metal's p."}, "notes": ["Our DFT code projects the states on free atoms' orbitals, made orthogonal by Löwdin's method, and our own script averages over energy, so counts and shares are approximate.", "A shell's centre is the mean energy of the middle 80% of its filled states, over all its element's atoms, and its marks are the means around their 10% and 90% points. Its count includes its share of the bonds, so a formally empty shell has one too.", "Energies are from the valence-band top, and states are counted down to −12 eV, or −17 for Cl 3p. A shell may have gaps between its marks, so its centre is a mean and needn't be a level. Weight in a distant band can pull a mark far out, and the centre too.", "The shares of the highest filled and the lowest empty state are means over any states that are degenerate with them. Those within 0.3 eV can differ, since a flatter band nearby can outweigh that state.", "The rest of the states lies in shells that aren't named, such as most elements' outer s, or in no orbital, as between the atoms. Most metals' empty p shells aren't projected on, so their neighbours' counts and shares take in part of that weight.", "These states are calculated without spin–orbit coupling, which would split Os 5d.", "The remaining notes are on the crystal's structure and ground state.", "Without a U, the gap in r²SCAN+rVV10 of a compound with moments on an open d shell can be several times too narrow.", "With spin–orbit coupling a gap in r²SCAN+rVV10 is usually too narrow, so it needn't be nearer the real one than the gap without.", "The magnetic orders were compared without spin–orbit coupling, which is strong on Os, and can change which is lowest.", "r²SCAN+rVV10 can choose the wrong magnetic order, or give one to a crystal that really has none."], "values": {"filled_shells": {"Os 5d": {"electrons_per_atom": 5.7, "centre_eV": -3.79, "lower_mark_eV": -5.0, "upper_mark_eV": -0.4}, "H 1s": {"electrons_per_atom": 0.4, "centre_eV": -5.52, "lower_mark_eV": -5.7, "upper_mark_eV": -4.9}, "Cl 3p": {"electrons_per_atom": 5.3, "centre_eV": -2.24, "lower_mark_eV": -5.0, "upper_mark_eV": -0.7}}, "shares_within_0.3_eV_of_the_valence_band_top_percent": {"Cl 3p": 66, "Os 5d": 33, "the rest": 1}, "shares_within_0.3_eV_of_the_conduction_band_bottom_percent": {"Os 5d": 63, "Cl 3p": 35, "the rest": 2}, "shares_of_the_highest_filled_state_percent": {"Cl 3p": 72, "Os 5d": 28, "the rest": 1}, "shares_of_the_lowest_empty_state_percent": {"Os 5d": 66, "Cl 3p": 30, "the rest": 3}}, "structure": {"cell": {"a": 9.723, "b": 7.315, "c": 7.646, "beta": 92.44}, "sites": [["Na", "2a", 0, 0, 0], ["Os", "2c", 0, 0, 0.5], ["H", "4i", 0.2812, 0, 0.8087], ["Cl", "4i", 0.2366, 0, 0.5076], ["Cl", "4i", 0.2898, 0, 0.9791], ["Cl", "8j", -0.0033, 0.2258, 0.288]], "relaxed_in": "r²SCAN+rVV10", "starting_structure": "a calculated one from the Alexandria database"}, "ground_state": {"method": "r²SCAN+rVV10", "program": "our DFT code", "energy_above_hull_meV_per_atom": 4, "magnetic_order": "antiferromagnetic"}, "run_times": {"this_property": ["Our DFT code, r²SCAN+rVV10 single point with density of states (24 atoms, 48 k-points, 567-point k-mesh for the density of states, spin-polarised): 1.8 min on 16 vCPUs (Intel Xeon)."]}}